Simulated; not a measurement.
{"formula": "C20H19NO4S", "space_group": "P1", "property": "relaxed structure and formation energy", "method": {"name": "r²SCAN+rVV10", "program": "dft", "known_error": "On molecular and organic crystals with hydrogen in our tests, none with a Hubbard U, it put 14 formation energies 0.1 eV per atom below their measured enthalpies, and made volumes 5% too small, on average. Its competing phases and elements may have used any of our builds. Put on one zero, their energies agreed within 0.13 meV per atom in nine of ten, but about one magnetic run in fifty ended in another state."}, "notes": ["The hull is built from a list of measured and predicted phases of these elements, in the same method. Most of those were relaxed by a learned potential and then loosely by DFT, which in a few left the potential's cell as it was.", "The formation energy leaves out zero-point energy, which matters with so much hydrogen.", "The cohesive energy is relative to free atoms, and not to free molecules.", "An organic compound can lie far above the hull and still keep, since its bonds change only over high barriers.", "The groups are judged by their atoms' distances, and leave out bonds to metals.", "A label such as C1 counts that element's sites, in the structure's order.", "The formation energy is relative to graphite, H₂ molecules, O₂ molecules, N₂ molecules and orthorhombic S₈.", "Our list of phases has no other structure of this formula, so none was compared.", "In a crystal of molecules, the gap in r²SCAN+rVV10 was typically 35 to 45% narrower than by G₀W₀ in our tests."], "structure": {"cell": {"a": 5.396, "b": 7.996, "c": 10.474, "alpha": 99.94, "beta": 104.63, "gamma": 93.65}, "sites": [["C", "1a", 0, 0, 0], ["C", "1a", -0.0016, 0.171, 0.9581], ["C", "1a", 0.0038, 0.4914, 0.8856], ["C", "1a", 0.0498, 0.0102, 0.1518], ["C", "1a", 0.1447, 0.5199, 0.3109], ["C", "1a", 0.1644, 0.2164, 0.8839], ["C", "1a", 0.1669, 0.3762, 0.848], ["C", "1a", 0.1796, 0.5796, 0.447], ["C", "1a", 0.2253, 0.0754, 0.4498], ["C", "1a", 0.3065, 0.1069, 0.2305], ["C", "1a", 0.3248, 0.5744, 0.2474], ["C", "1a", 0.396, 0.6929, 0.522], ["C", "1a", 0.4231, 0.7531, 0.6673], ["C", "1a", 0.5387, 0.6891, 0.3209], ["C", "1a", 0.5635, 0.2612, 0.5928], ["C", "1a", 0.5763, 0.7471, 0.4581], ["C", "1a", 0.5978, 0.2461, 0.451], ["C", "1a", 0.6744, 0.8517, 0.7527], ["C", "1a", 0.829, 0.2851, 0.9918], ["C", "1a", 0.8331, 0.4446, 0.9565], ["H", "1a", -0.0231, 0.4318, 0.2532], ["H", "1a", 0.0111, 0.6167, 0.86], ["H", "1a", 0.0441, 0.8814, 0.1744], ["H", "1a", 0.041, 0.5408, 0.4984], ["H", "1a", 0.1442, 0.9296, 0.9639], ["H", "1a", 0.295, 0.1273, 0.8571], ["H", "1a", 0.2985, 0.4123, 0.7921], ["H", "1a", 0.2976, 0.5266, 0.1409], ["H", "1a", 0.5118, 0.3861, 0.631], ["H", "1a", 0.6121, 0.3693, 0.4206], ["H", "1a", 0.679, 0.733, 0.2725], ["H", "1a", 0.6892, 0.9784, 0.7268], ["H", "1a", 0.693, 0.2483, 0.0452], ["H", "1a", 0.7306, 0.2325, 0.6655], ["H", "1a", 0.7461, 0.8345, 0.5134], ["H", "1a", 0.7043, 0.5341, 0.9846], ["H", "1a", 0.7617, 0.1789, 0.4376], ["H", "1a", 0.838, 0.7894, 0.7309], ["H", "1a", 0.8966, 0.0684, 0.1888], ["O", "1a", 0.0301, 0.9777, 0.4144], ["O", "1a", 0.2478, 0.7217, 0.7172], ["O", "1a", 0.3489, 0.1353, 0.5803], ["O", "1a", 0.4695, 0.1577, 0.1802], ["N", "1a", 0.3586, 0.1434, 0.3703], ["S", "1a", 0.6834, 0.8739, 0.928]], "relaxed_in": "r²SCAN+rVV10", "before_relaxation": {"source": "a measured one from the Crystallography Open Database", "space_group": "P1", "cell": {"a": 5.517, "b": 8.125, "c": 10.508, "alpha": 99.44, "beta": 104.41, "gamma": 94.54}, "sites": [["C", "1a", 0, 0, 0], ["C", "1a", 0, 0.1695, 0.9573], ["C", "1a", 0.0123, 0.4844, 0.8841], ["C", "1a", 0.0501, 0.0116, 0.1518], ["C", "1a", 0.1566, 0.5348, 0.3127], ["C", "1a", 0.1645, 0.2152, 0.8845], ["C", "1a", 0.1698, 0.3716, 0.8483], ["C", "1a", 0.1913, 0.5902, 0.448], ["C", "1a", 0.232, 0.0822, 0.4491], ["C", "1a", 0.3045, 0.1053, 0.227], ["C", "1a", 0.3336, 0.5881, 0.2505], ["C", "1a", 0.4059, 0.6986, 0.5235], ["C", "1a", 0.4338, 0.7553, 0.6693], ["C", "1a", 0.546, 0.6969, 0.3236], ["C", "1a", 0.5774, 0.2567, 0.5855], ["C", "1a", 0.5835, 0.7515, 0.4603], ["C", "1a", 0.6003, 0.2454, 0.4435], ["C", "1a", 0.6816, 0.852, 0.7543], ["C", "1a", 0.8364, 0.2812, 0.9898], ["C", "1a", 0.8436, 0.4382, 0.9539], ["H", "1a", 0.0108, 0.46, 0.2621], ["H", "1a", 0.0196, 0.5926, 0.861], ["H", "1a", 0.0394, 0.8966, 0.1716], ["H", "1a", 0.0681, 0.5544, 0.49], ["H", "1a", 0.1303, 0.9385, 0.9682], ["H", "1a", 0.2737, 0.1388, 0.8594], ["H", "1a", 0.2827, 0.4017, 0.7985], ["H", "1a", 0.3092, 0.5498, 0.1573], ["H", "1a", 0.554, 0.3725, 0.623], ["H", "1a", 0.6148, 0.3579, 0.4195], ["H", "1a", 0.6663, 0.7345, 0.2804], ["H", "1a", 0.7017, 0.9647, 0.7313], ["H", "1a", 0.7192, 0.2499, 0.0369], ["H", "1a", 0.7312, 0.2257, 0.6434], ["H", "1a", 0.7308, 0.8249, 0.5107], ["H", "1a", 0.7325, 0.5141, 0.9773], ["H", "1a", 0.7467, 0.1884, 0.4303], ["H", "1a", 0.8225, 0.792, 0.7364], ["H", "1a", 0.918, 0.0692, 0.1829], ["O", "1a", 0.0379, 0.9907, 0.4179], ["O", "1a", 0.2623, 0.7238, 0.7186], ["O", "1a", 0.3611, 0.1409, 0.5778], ["O", "1a", 0.4638, 0.1514, 0.1748], ["N", "1a", 0.3616, 0.1444, 0.3667], ["S", "1a", 0.6905, 0.8734, 0.9292]]}}, "values": {"formation_energy_eV_per_atom": -0.191, "energy_above_hull_meV_per_atom": 190, "cohesive_energy_eV_per_atom": 5.03, "band_gap_eV": 2.39, "gap_is_direct": false, "least_direct_gap_eV": 2.41, "density_g_per_cm3": 1.43, "volume_Å3_per_atom": 9.51, "magnetic_order": "none", "covalent_groups_of_non_metals_per_formula_unit": {"C20H19NO4S": 1}, "dimensions_of_bonding": 0, "is_polar": true, "nearest_neighbours_Å": {"C–H": 1.08, "C–O": 1.21, "C–C": 1.38, "C–N": 1.38, "C–S": 1.8}, "neighbours": {"C1": "1 H at 1.09 Å, 2 C at 1.51 and 1.53 Å (C–C–C 114°) and 1 S at 1.84 Å", "C2 and C12": "3 C at 1.39 to 1.51 Å", "C3, C5, C6, C7, C8, C11, C14, C16, C19 and C20": "1 H at 1.08 to 1.09 Å and 2 C at 1.38 to 1.40 Å (C–C–C 120°)", "C4": "2 H at 1.09 and 1.10 Å (105° apart) and 2 C at 1.50 and 1.53 Å (C–C–C 113°)", "C9": "2 O at 1.21 and 1.35 Å and 1 N at 1.38 Å", "C10": "1 O at 1.22 Å, 1 N at 1.39 Å and 1 C at 1.50 Å", "C13": "1 O at 1.22 Å and 2 C at 1.48 and 1.51 Å", "C15": "2 H at 1.09 Å (109° apart), 1 O at 1.45 Å and 1 C at 1.53 Å (O–C–C 105°)", "C17": "2 H at 1.09 Å (110° apart), 1 N at 1.46 Å and 1 C at 1.53 Å (N–C–C 101°)", "C18": "2 H at 1.09 and 1.10 Å (107° apart), 1 C at 1.51 Å and 1 S at 1.80 Å (C–C–S 110°)", "H1, H2, H3, H4, H5, H6, H7, H8, H9, H10, H11, H12, H13, H14, H15, H16, H17, H18 and H19": "1 C at 1.08 to 1.10 Å", "O1, O2 and O4": "1 C at 1.21 to 1.22 Å", "O3": "2 C at 1.35 and 1.45 Å (111° apart)", "N": "3 C (1 at 1.38, 1 at 1.39 and 1 at 1.46 Å)", "S": "2 C at 1.80 and 1.84 Å (98° apart)"}, "lowest_mixture_of_other_formulas": [{"formula": "C", "share_of_atoms": 0.406}, {"formula": "H2O", "space_group": "R-3", "share_of_atoms": 0.267, "formation_energy_eV_per_atom": -1.067, "structure_is_from": "the Materials Project"}, {"formula": "CH4", "space_group": "I-43m", "share_of_atoms": 0.194, "formation_energy_eV_per_atom": -0.258, "structure_is_from": "the Materials Project"}, {"formula": "(NH4)2S", "space_group": "Fm-3m", "share_of_atoms": 0.092, "formation_energy_eV_per_atom": -0.377, "structure_is_from": "OQMD"}, {"formula": "(NH4)2S5", "space_group": "P2_1/c", "share_of_atoms": 0.042, "formation_energy_eV_per_atom": -0.3, "structure_is_from": "the Materials Project"}], "energy_above_that_mixture_meV_per_atom": 190}, "measured": ["Measured at 153 K: a = 5.517 Å, b = 8.125 Å, c = 10.508 Å, α = 99.44°, β = 104.41° and γ = 94.54° (Zhao and Du, RSC Advances, 2014; COD 7216783). The relaxed volume is 4.1% smaller. In the measured cell, the relaxed fractional coordinates put every atom but H within 0.11 Å of its measured place, and every H within 0.27 Å. A measured place of H is often rough, above all where it was found with X-rays, which hardly see H and put it too near the atom that it is bonded to.", "Measured: volume 9.92 Å³/atom (153 K, diffraction)."], "notes_on_the_results": {"notes": ["DFT reaches this structure both by itself and after a learned potential has taken the relaxation's first steps. No distortion of lower symmetry was looked for, except any that an order of spins or orbitals brings, so the crystal may be unstable against one.", "The strongest bonds, judged by their lengths, form separate C₂₀H₁₉O₄NS groups, and the shortest contact between those is H–H at 2.19 Å. Between atoms other than H it is C–O at 3.14 Å.", "No moments survive from a start with parallel spins.", "The band gap is indirect, from the zone-boundary point k = (0.5, 0, 0) to the zone-boundary point k = (0.5, −0.5, 0). The least direct gap lies at the zone-boundary point k = (0.5, 0, 0). Here k is in the reciprocal axes of the conventional cell."]}, "run_times": {"relaxation_and_ground_state": ["The learned potential PET-MAD, first guess at the structure, which DFT may not use (45 atoms): 42 s on 4 vCPUs (AMD EPYC).", "r²SCAN+rVV10 single point, 2 runs (45 atoms, 24 k-points, spin-polarised): 12 to 14 s each on 16 vCPUs (AMD EPYC).", "r²SCAN+rVV10 relaxation, 3 runs (45 atoms): from 21 s (84 k-points, 2 steps) to 40 s (24 k-points, 14 steps) on 16 vCPUs (AMD EPYC), summing to 85 s.", "r²SCAN+rVV10 single point with band energies, 2 runs (45 atoms, 24 k-points): 13 s (bands at 29 k-points) and 31 s (bands at 108 k-points) on 16 vCPUs (AMD EPYC).", "Together these used 44 vCPU-minutes."]}}